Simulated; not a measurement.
{"formula": "YVO4", "space_group": "I4_1/a", "property": "lattice thermal conductivity", "of": {"temperature_K": 600}, "method": {"name": "the phonons' Boltzmann equation with three-phonon, four-phonon and isotope scattering, and wave-like tunnelling between branches, on forces from r²SCAN", "program": "The DFT code, phono3py 4.13 and FourPhonon 1.3, with our own scripts for the force constants", "known_error": "In our test of r²SCAN near 300 K on 44 crystals that are bonded in three dimensions, it lay typically 13% above single crystals' measured values and 50% above polycrystals', and one in ten was off by a factor of 2."}, "notes": ["The crystal is taken as perfectly ordered, and any mixing of its elements on one kind of site, as in a solid solution, would usually lower the conductivity, and greatly if their masses differ widely.", "The conductivity is a mean over directions, for the perfect lattice as it is at 0 K, whether or not that survives to this temperature.", "The force constants were fitted to the forces in 118 randomly displaced supercells, with Born charges found by perturbation theory with r²SCAN.", "The strongest bonds set the cubic forces' share, which says little of a loosely held atom.", "The carriers' medians are weighted by the heat that each mode carries, and that of the free path needn't be the product of the other two. These medians follow whichever modes still carry the heat, so more scattering can raise them.", "Branches are counted from the lowest at each wavevector.", "The phonons' mesh has 810 wavevectors, and a listed mode's share of the heat is that of all its equivalent wavevectors together. The modes nearest Γ also stand for the longer waves that the mesh misses, so their shares, and those of the lowest frequencies, depend on the mesh.", "Tunnelling between branches is in the conductivity, and is left out of the shares of the heat and of the medians. Tunnelling isn't calculated again for any figure in grains, with one isotope or without four-phonon scattering.", "The grains' walls are taken to scatter every phonon.", "Wavevectors q are in the reciprocal axes of the conventional cell.", "The remaining notes are on the crystal's structure and ground state.", "A real form can lie above another if it is made at high pressure or temperature. DFT can also misrank two forms, as r²SCAN puts rutile above anatase, and hcp Co above bcc.", "In our tests on thirteen oxides of pentavalent V, the gap in r²SCAN was from 13% narrower than the measured one to 30% wider, and more often wider."], "structure": {"origin_choice": 2, "cell": {"a": 5.028, "c": 11.203}, "sites": [["Y", "4a", 0, 0.25, 0.125], ["V", "4b", 0, 0.25, 0.625], ["O", "16f", 0.1446, 0.0034, 0.2946]], "relaxed_in": "r²SCAN", "starting_structure": "a calculated one from the Materials Project"}, "values": {"conductivity_W_per_m_K": 4.0, "conductivity_by_axis_W_per_m_K": {"a": 4.2, "b": 4.2, "c": 3.5}, "isotopically_pure_conductivity_W_per_m_K": 4.0, "conductivity_in_100_nm_grains_W_per_m_K": 3.4, "lattice_thermal_diffusivity_mm2_per_s": 1.2, "isochoric_heat_capacity_MJ_per_m3_K": 3.2, "heat_carriers": {"median_free_path_nm": 11, "median_speed_km_per_s": 3.4, "median_lifetime_ps": 2.6, "percent_of_heat_capacity_that_carries_half_the_heat": 1.4}, "frequency_below_which_heat_is_carried_cm-1": {"50%": 91, "90%": 287}, "percent_of_heat_by_frequency_cm-1": {"0 to 50": 20, "50 to 100": 36, "100 to 150": 20, "150 to 200": 7, "200 to 250": 4, "250 to 300": 3, "300 to 350": 2, "350 to 400": 1, "400 to 450": 1, "over 450": 5}, "percent_of_heat_by_branch": {"1": 26, "2": 24, "3": 23, "4": 3, "5": 3, "6": 2, "7 to 36": 20}, "modes_that_carry_the_most_heat": [{"branch": 3, "at": "q = (1/9, 0, 0)", "equivalent_wavevectors": 4, "frequency_cm-1": 54, "speed_km_per_s": 7.3, "lifetime_ps": 8.0, "percent_of_heat": 3.7}, {"branch": 3, "at": "q = (1/9, 0, 1/5)", "equivalent_wavevectors": 8, "frequency_cm-1": 66, "speed_km_per_s": 6.8, "lifetime_ps": 4.8, "percent_of_heat": 3.0}, {"branch": 2, "at": "q = (1/9, 0, 0)", "equivalent_wavevectors": 4, "frequency_cm-1": 28, "speed_km_per_s": 4.7, "lifetime_ps": 15, "percent_of_heat": 2.9}, {"branch": 1, "at": "q = (1/9, 0, 1/5)", "equivalent_wavevectors": 8, "frequency_cm-1": 33, "speed_km_per_s": 3.5, "lifetime_ps": 13, "percent_of_heat": 2.3}, {"branch": 1, "at": "q = (1/9, 1/9, 0)", "equivalent_wavevectors": 4, "frequency_cm-1": 37, "speed_km_per_s": 4.4, "lifetime_ps": 16, "percent_of_heat": 2.3}, {"branch": 3, "at": "q = (0, 0, 1/5)", "equivalent_wavevectors": 2, "frequency_cm-1": 41, "speed_km_per_s": 6.7, "lifetime_ps": 14, "percent_of_heat": 1.9}, {"branch": 2, "at": "q = (1/9, 0, 1/5)", "equivalent_wavevectors": 8, "frequency_cm-1": 37, "speed_km_per_s": 4.0, "lifetime_ps": 8.8, "percent_of_heat": 1.9}, {"branch": 3, "at": "q = (1/9, 1/9, 1/5)", "equivalent_wavevectors": 8, "frequency_cm-1": 84, "speed_km_per_s": 6.6, "lifetime_ps": 3.2, "percent_of_heat": 1.7}], "heat_capacity_weighted_anharmonic_linewidth_percent_of_frequency": 3.3, "cubic_forces_at_classical_thermal_displacements_percent_of_harmonic": 20, "four_phonon_percent_of_heat_carrying_phonons_scattering": 7, "tunnelling_percent_of_conductivity": 16}, "ground_state": {"method": "r²SCAN", "program": "dft", "energy_above_hull_meV_per_atom": 24, "magnetic_order": "none"}, "notes_on_the_results": {"notes": ["The conductivity would be 6% higher without four-phonon scattering, and unchanged in the relaxation-time approximation.", "Our own correction for the longest sound waves, which phono3py's mesh samples poorly, gives 9% of the conductivity.", "A separate calculation of its harmonic spectrum, by frozen waves, found no imaginary mode at its own wavevectors.", "The remaining notes are on the crystal's structure and ground state.", "The crystal lies 24 meV per atom above another structure of this formula, a measured one (COD 9009764) in space group I4_1/amd."]}, "run_times": {"this_property": ["Drawing of randomly displaced supercells: 2 s on 4 vCPUs (AMD EPYC).", "r²SCAN single point, 24 runs (60 atoms): from 9 s to 14 s (both of those: 2×2×2 k-mesh) on 16 vCPUs, summing to 4.3 min.", "r²SCAN single point, 98 runs: from 10 s (36 atoms, 2×2×2 k-mesh) to 35 s (48 atoms, 2×2×2 k-mesh) on 4 vCPUs (AMD EPYC), summing to 30 min.", "r²SCAN DFPT permittivity and Born charges with their ground state (12 atoms, 75 k-points, 75-point k-mesh for the density and further k-points of its own for the field's response): 6 s on 16 vCPUs (AMD EPYC).", "phono3py and FourPhonon, phonon Boltzmann transport with three-phonon scattering and randomly sampled four-phonon processes, after a fit of force constants to given forces (12 atoms, 810 three-phonon q-points): 4.0 min on 16 vCPUs (AMD EPYC).", "Together these used 4.2 vCPU-hours."]}}